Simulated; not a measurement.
{"layers_of": "CN", "formula": "CN", "series": "Only the coverage changes.", "face": "Co(0001)", "about": "Part of a network of reactions for the thermal atomic layer deposition of Co on itself. The slab was cut from the crystal at rev-vdW-DF2's lattice (a = 2.478, c = 4.003 Å), and is 6.0 Å thick, with its lowest 50% of atoms held. It's a magnet in rev-vdW-DF2, with up to 1.7 μB on an atom, and the learned potentials that proposed its structures take no spin. In rev-vdW-DF2's tests of this slab with Cl, CO and an adatom, a finer k-mesh than the energies' moved an energy of adsorption by up to 0.02 eV (1.2%), a wider cell (where the site was the same) by 0.01 eV (0.7%), and more held layers by 0.02 eV (0.9%), where the percentages are of those energies' mean size. r²SCAN+rVV10 makes the clean slab a stronger magnet than rev-vdW-DF2 does (1.80 μB an atom against 1.67), and can stand apart on it: counted from CH₄ and H₂, it puts a C atom 0.67 eV higher, against at most 0.13 on the pure metals without spin.", "method": "Plane-wave PAW DFT in our DFT code. rev-vdW-DF2 made the structures and vibrations, from starts that learned potentials proposed, and r²SCAN+rVV10, optB88-vdW and RPBE are single points on those structures. optB88-vdW is close kin to rev-vdW-DF2, so their agreement shows little. RPBE has no dispersion, so it binds large fragments too weakly, to the slab and to each other. A star marks what is adsorbed. Energies are electronic, with no zero-point energy unless they say so. PET-MAD ran with D3 dispersion. The slab is Co64, with its lowest 32 atoms held, in a cell of 0.85 nm² by 22.5 Å, with a dipole correction. Its k-mesh is 2×2 shifted for structures and 3×3 shifted for energies, which are extrapolated from a Gaussian smearing of 0.2 eV. Each energy had a search for lower electronic states. rev-vdW-DF2's also tested for a magnet, and the other methods have spin only where it found one. Each layer is the lowest that was found with every copy whole and touching the slab, and with no atom of the slab over about 1.8 Å from its site. It has to repeat with the cell, so an order that doesn't fit is missed. Copies may not come within bonding distance, of about 1.25 single bonds, except by metal, Si or B atoms, or as bare P. Nothing here tests a layer against breaking up, or against a compound of the film.", "known_errors": ["Against 9 binding energies of H, O and small molecules on Ru, Rh and Ir, derived from measurements, the mean absolute error was 0.33 eV (29% of the mean size) in rev-vdW-DF2, 0.49 (43%) in r²SCAN+rVV10, 0.33 (29%) in optB88-vdW and 0.29 (25%) in RPBE. In rev-vdW-DF2, all of them were too strong. RPBE's error is mostly that of NH₃ and two alkanes, which it binds too weakly or not at all. In rev-vdW-DF2, 7 differences between them of over 0.2 eV (0.61 on average) were 25% off, and 100% had the right sign. So rev-vdW-DF2 missed our pass mark (0.2 eV and 25%, with differences under 50% off and 85% right in sign). Trends between faces are barely tested. No measured case had a halogen, a precursor or a large ligand, or was on Mo or a compound.", "Against the 7 densest layers seen in vacuum on Ru and Rh, the mean absolute error was 0.10 of a layer (17% of the mean size) in rev-vdW-DF2, 0.14 (23%) in r²SCAN+rVV10, 0.10 (17%) in optB88-vdW and 0.08 (14%) in RPBE. Ours end where one more molecule binds by under 30 kT, partly at assumed temperatures, and Cl's and Br's were 56% and 31% too dense in rev-vdW-DF2, though slow sticking may limit the measured ones. Against 2 measured falls of binding with coverage on Ru, the mean absolute error was 0.18 eV (41% of the mean size) in rev-vdW-DF2, 0.15 (34%) in r²SCAN+rVV10, 0.18 (40%) in optB88-vdW and 0.07 (16%) in RPBE. So rev-vdW-DF2 met our pass mark (20% in the layers, and 0.2 eV and 50% in the falls). No measured case was of a large ligand, or on Mo or a compound.", "For 42 random fragments and faces, a search twice as long from another seed differed by 0.010 eV a copy on average over 216 counts (4% of their mean change with coverage), and 0.24 at worst, where no atom of the slab had moved by over 0.8 Å. Where one had, it was 0.037 eV a copy on average over 69 counts (11% of their mean change with coverage), and 0.23 at worst.", "In 54 random cases with no spin in the narrower cells, VASP's r²SCAN+rVV10 gave the changes in a copy's mean energy with coverage within 0.011 eV of this program's on average (2.4% of their mean size), and 0.05 eV at worst."], "search": "At each count the learned potential PET-MAD began 64 to 112 relaxations, of ordered and random arrangements and of changes to the lowest. Another learned potential also ranked the lowest, with short anneals. DFT relaxed up to 4 of each count, and a lower one may exist.", "reaction": "CH4(g) + NH3(g) → CN* + 3.5 H2(g)", "how_to_read": "A further copy's energy is the mean for those added since the row before. Structures have z from the clean slab's highest atom. Only the last listed copy vibrates, with everything else still, and it needn't be a typical one.", "clean_face_in_rev-vdW-DF2": {"sides_Å": [[9.91, 0.0], [-4.96, 8.58]], "repeats_of_its_smallest_cell": 16, "work_function_eV": 5.21, "highest_atoms_Å": "Co 0.00 1.43 -1.94; Co -1.24 3.57 -1.94; Co -2.48 5.72 -1.94; Co -3.72 7.87 -1.94; Co 2.48 1.43 -1.94; Co 1.24 3.57 -1.94; Co 0.00 5.72 -1.94; Co -1.24 7.87 -1.94; Co 4.96 1.43 -1.94; Co 3.72 3.57 -1.94; Co 2.48 5.72 -1.94; Co 1.24 7.87 -1.94; Co 7.44 1.43 -1.94; Co 6.20 3.58 -1.94; Co 4.96 5.72 -1.94; Co 3.72 7.87 -1.94; Co 1.24 0.71 0.00; Co 0.00 2.86 0.00; Co -1.24 5.01 0.00; Co -2.48 7.15 0.00; Co 3.72 0.72 0.00; Co 2.47 2.86 0.00; Co 1.24 5.01 0.00; Co 0.00 7.15 0.00; Co 6.19 0.71 0.00; Co 4.95 2.86 0.00; Co 3.72 5.01 0.00; Co 2.48 7.15 0.00; Co 8.67 0.71 0.00; Co 7.43 2.86 0.00; Co 6.19 5.01 0.00; Co 4.95 7.15 0.00"}, "layers": [{"copies": 1, "per_nm²": 1.2, "each_further_copy_eV": {"rev-vdW-DF2": 1.88, "r²SCAN+rVV10": 2.11, "optB88-vdW": 1.87, "RPBE": 2.63, "range": "0.76 eV, 36% of their mean size (0.24 eV without RPBE)", "signs": "agree"}, "in_rev-vdW-DF2": {"copies_by_their_bonds": {"C to 3 Co; N to 3 Co": 1}, "bonds_to_the_slab_Å": {"C–Co": "1.89 to 2.03", "N–Co": "2.04 to 2.10"}, "mean_bader_charge_e": -0.94, "work_function_eV": 5.33, "moment_of_the_cell_μB": {"clean": 106.89, "with_it": 106.07}, "largest_move_of_a_slab_atom_Å": 0.15, "the_last_copy's_wavenumbers_cm-1": "249 252 320 350 416 1523", "structure_Å": "C -2.51 5.74 1.32; N -3.59 6.37 1.48"}}, {"copies": 2, "per_nm²": 2.4, "each_further_copy_eV": {"rev-vdW-DF2": 1.91, "r²SCAN+rVV10": 1.98, "optB88-vdW": 1.87, "RPBE": 2.59, "range": "0.72 eV, 34% of their mean size (0.11 eV without RPBE)", "signs": "agree"}, "mean_of_all_copies_eV": {"rev-vdW-DF2": 1.89, "r²SCAN+rVV10": 2.05, "optB88-vdW": 1.87, "RPBE": 2.61}, "in_rev-vdW-DF2": {"copies_by_their_bonds": {"C to 3 Co; N to 3 Co": 2}, "bonds_to_the_slab_Å": {"C–Co": "1.86 to 2.01", "N–Co": "1.98 to 2.17"}, "to_the_nearest_other_copy_Å": "3.25", "mean_bader_charge_e": -0.92, "work_function_eV": 5.41, "moment_of_the_cell_μB": {"clean": 106.89, "with_it": 105.74}, "largest_move_of_a_slab_atom_Å": 0.48, "the_last_copy's_wavenumbers_cm-1": "210 294 340 371 428 1560", "structure_Å": "C 0.00 4.49 1.40; N 0.01 5.73 1.50; C 0.01 1.24 1.38; N 0.00 -0.01 1.53"}}, {"copies": 3, "per_nm²": 3.5, "each_further_copy_eV": {"rev-vdW-DF2": 1.9, "r²SCAN+rVV10": 2.34, "optB88-vdW": 1.92, "RPBE": 2.77, "range": "0.87 eV, 39% of their mean size (0.44 eV without RPBE)", "signs": "agree"}, "mean_of_all_copies_eV": {"rev-vdW-DF2": 1.9, "r²SCAN+rVV10": 2.15, "optB88-vdW": 1.89, "RPBE": 2.66}, "in_rev-vdW-DF2": {"copies_by_their_bonds": {"C to 3 Co; N to 3 Co": 3}, "bonds_to_the_slab_Å": {"C–Co": "1.88 to 2.04", "N–Co": "2.05 to 2.10"}, "to_the_nearest_other_copy_Å": "3.92", "mean_bader_charge_e": -0.92, "work_function_eV": 5.61, "moment_of_the_cell_μB": {"clean": 106.89, "with_it": 104.7}, "largest_move_of_a_slab_atom_Å": 0.14, "the_last_copy's_wavenumbers_cm-1": "249 252 323 352 422 1532", "structure_Å": "C 6.19 3.55 1.31; N 6.19 2.30 1.48; C 3.75 7.88 1.31; N 4.83 8.50 1.48; C 1.21 3.60 1.31; N 0.13 4.22 1.48"}}, {"copies": 4, "per_nm²": 4.7, "each_further_copy_eV": {"rev-vdW-DF2": 2.1, "r²SCAN+rVV10": 2.39, "optB88-vdW": 2.08, "RPBE": 2.9, "range": "0.82 eV, 35% of their mean size (0.31 eV without RPBE)", "signs": "agree"}, "mean_of_all_copies_eV": {"rev-vdW-DF2": 1.95, "r²SCAN+rVV10": 2.21, "optB88-vdW": 1.94, "RPBE": 2.72}, "in_rev-vdW-DF2": {"copies_by_their_bonds": {"C to 3 Co; N to 3 Co": 4}, "bonds_to_the_slab_Å": {"C–Co": "1.89 to 2.04", "N–Co": "2.05 to 2.11"}, "to_the_nearest_other_copy_Å": "3.89", "mean_bader_charge_e": -0.9, "work_function_eV": 5.75, "moment_of_the_cell_μB": {"clean": 106.89, "with_it": 104.15}, "largest_move_of_a_slab_atom_Å": 0.13, "the_last_copy's_wavenumbers_cm-1": "245 253 324 343 415 1542", "structure_Å": "C 1.19 3.59 1.32; N 0.11 4.19 1.48; C -1.29 7.89 1.32; N -2.37 8.49 1.48; C 6.19 3.54 1.32; N 6.16 2.29 1.48; C 3.71 7.83 1.32; N 3.69 6.59 1.48"}}, {"copies": 5, "per_nm²": 5.9, "mean_of_all_copies_eV": {"rev-vdW-DF2": 2.09, "r²SCAN+rVV10": 2.29, "optB88-vdW": 2.04, "RPBE": 2.8}, "in_rev-vdW-DF2": {"copies_by_their_bonds": {"C to 3 Co; N to 3 Co": 3, "C to 3 Co; N to 2 Co": 1, "C to 3 Co; N to 1 Co": 1}, "bonds_to_the_slab_Å": {"C–Co": "1.84 to 2.23", "N–Co": "1.95 to 2.24"}, "to_the_nearest_other_copy_Å": "2.99 to 3.11", "mean_bader_charge_e": -0.79, "work_function_eV": 6.06, "moment_of_the_cell_μB": {"clean": 106.89, "with_it": 104.46}, "largest_move_of_a_slab_atom_Å": 0.93, "the_last_copy_is_bonded": "C to 3 Co; N to 1 Co", "the_last_copy's_wavenumbers_cm-1": "117 202 279 340 423 1789", "structure_Å": "C -1.21 7.57 1.51; N -1.16 6.33 1.54; C 4.69 5.58 1.36; N 5.66 6.18 1.80; C 5.16 1.69 1.53; N 6.19 2.37 1.55; C 2.17 1.60 1.50; N 1.11 2.25 1.56; C 2.91 8.48 1.41; N 2.05 7.80 1.92"}}, {"copies": 6, "per_nm²": 7.1, "mean_of_all_copies_eV": {"rev-vdW-DF2": 2.22, "r²SCAN+rVV10": 2.45, "optB88-vdW": 2.17, "RPBE": 2.93}, "in_rev-vdW-DF2": {"copies_by_their_bonds": {"C to 3 Co; N to 3 Co": 4, "C to 3 Co; N to 1 Co": 1, "C to 2 Co": 1}, "bonds_to_the_slab_Å": {"C–Co": "1.83 to 2.21", "N–Co": "1.96 to 2.32"}, "to_the_nearest_other_copy_Å": "2.68 to 2.98", "mean_bader_charge_e": -0.73, "work_function_eV": 6.47, "moment_of_the_cell_μB": {"clean": 106.89, "with_it": 104.11}, "largest_move_of_a_slab_atom_Å": 0.97, "the_last_copy_is_bonded": "C to 2 Co", "the_last_copy's_wavenumbers_cm-1": "92 143 266 333 411 1959", "structure_Å": "C 2.24 1.71 1.52; N 1.22 2.40 1.54; C 5.28 1.51 1.55; N 6.37 2.08 1.53; C -1.39 7.58 1.55; N -1.46 6.34 1.56; C 1.51 6.08 1.41; N 1.61 7.17 1.92; C 4.96 5.73 1.28; N 4.83 4.59 1.71; C 9.55 -0.21 1.53; N 9.18 0.39 2.50"}}, {"copies": 7, "per_nm²": 8.2, "mean_of_all_copies_eV": {"rev-vdW-DF2": 2.36, "r²SCAN+rVV10": 2.61, "optB88-vdW": 2.3, "RPBE": 3.05}, "in_rev-vdW-DF2": {"copies_by_their_bonds": {"C to 3 Co": 3, "C to 3 Co; N to 3 Co": 3, "C to 3 Co; N to 2 Co": 1}, "bonds_to_the_slab_Å": {"C–Co": "1.83 to 2.36", "N–Co": "2.01 to 2.30"}, "to_the_nearest_other_copy_Å": "2.69 to 2.85", "mean_bader_charge_e": -0.64, "work_function_eV": 6.95, "moment_of_the_cell_μB": {"clean": 106.89, "with_it": 103.74}, "largest_move_of_a_slab_atom_Å": 0.61, "the_last_copy_is_bonded": "C to 3 Co", "the_last_copy's_wavenumbers_cm-1": "113 145 239 329 416 1932", "structure_Å": "C -0.19 4.18 1.48; N 0.20 3.56 2.42; C 3.58 2.27 1.34; N 2.56 1.62 1.60; C 0.99 7.85 1.44; N -0.13 8.23 1.76; C 3.85 8.06 1.43; N 4.84 8.76 1.65; C -2.49 5.69 1.30; N -3.54 6.22 1.67; C 6.25 2.54 1.51; N 7.06 2.28 2.35; C 2.69 5.58 1.63; N 3.13 4.87 2.48"}}, {"copies": 8, "per_nm²": 9.4, "each_further_copy_eV": {"rev-vdW-DF2": 3.81, "r²SCAN+rVV10": 4.26, "optB88-vdW": 3.67, "RPBE": 4.49, "range": "0.82 eV, 20% of their mean size (0.59 eV without RPBE)", "signs": "agree"}, "mean_of_all_copies_eV": {"rev-vdW-DF2": 2.54, "r²SCAN+rVV10": 2.82, "optB88-vdW": 2.47, "RPBE": 3.23}, "in_rev-vdW-DF2": {"copies_by_their_bonds": {"C to 3 Co": 4, "C to 3 Co; N to 3 Co": 2, "C to 2 Co": 1, "C to 3 Co; N to 2 Co": 1}, "bonds_to_the_slab_Å": {"C–Co": "1.83 to 2.31", "N–Co": "1.99 to 2.24"}, "to_the_nearest_other_copy_Å": "2.51 to 2.90", "mean_bader_charge_e": -0.58, "work_function_eV": 7.48, "moment_of_the_cell_μB": {"clean": 106.89, "with_it": 103.75}, "largest_move_of_a_slab_atom_Å": 0.55, "the_last_copy_is_bonded": "C to 3 Co; N to 2 Co", "the_last_copy's_wavenumbers_cm-1": "220 267 370 393 444 1738", "structure_Å": "C -1.98 6.02 1.49; N -2.43 6.73 2.32; C 2.30 5.54 1.55; N 1.91 4.75 2.35; C 3.86 7.92 1.42; N 4.90 8.52 1.65; C 5.01 4.70 1.55; N 5.12 4.87 2.72; C -0.88 3.76 1.42; N -0.47 2.94 2.19; C 6.46 2.12 1.56; N 6.58 1.98 2.73; C 2.45 1.54 1.42; N 3.46 2.21 1.60; C 1.00 7.86 1.39; N -0.11 8.29 1.65"}}, {"copies": 9, "per_nm²": 10.6, "each_further_copy_eV": {"rev-vdW-DF2": 4.63, "r²SCAN+rVV10": 5.12, "optB88-vdW": 4.62, "RPBE": 5.6, "range": "0.98 eV, 20% of their mean size (0.50 eV without RPBE)", "signs": "agree"}, "mean_of_all_copies_eV": {"rev-vdW-DF2": 2.77, "r²SCAN+rVV10": 3.07, "optB88-vdW": 2.71, "RPBE": 3.5}, "in_rev-vdW-DF2": {"copies_by_their_bonds": {"C to 3 Co; N to 3 Co": 3, "C to 3 Co": 3, "C to 2 Co": 2, "C to 3 Co; N to 1 Co": 1}, "bonds_to_the_slab_Å": {"C–Co": "1.81 to 2.23", "N–Co": "1.94 to 2.26"}, "to_the_nearest_other_copy_Å": "2.43 to 2.81", "mean_bader_charge_e": -0.54, "work_function_eV": 7.97, "moment_of_the_cell_μB": {"clean": 106.89, "with_it": 102.08}, "largest_move_of_a_slab_atom_Å": 0.73, "the_last_copy_is_bonded": "C to 2 Co", "the_last_copy's_wavenumbers_cm-1": "138 188 263 320 352 1977", "structure_Å": "C -3.58 8.05 1.46; N -2.60 8.78 1.56; C 4.87 5.51 1.46; N 4.73 4.30 1.56; C -1.03 6.29 1.48; N -0.86 6.80 2.54; C 1.31 3.54 1.30; N 2.17 3.04 1.99; C -2.25 4.19 1.48; N -2.60 3.78 2.54; C 9.44 1.88 1.58; N 9.45 1.65 2.74; C 3.49 8.00 1.40; N 2.42 8.62 1.47; C 4.96 1.43 1.56; N 4.95 1.43 2.74; C 1.86 5.91 1.58; N 2.06 6.01 2.74"}}, {"copies": 10, "per_nm²": 11.8, "each_further_copy_eV": {"rev-vdW-DF2": 4.53, "r²SCAN+rVV10": 5.06, "optB88-vdW": 4.38, "RPBE": 5.18, "range": "0.80 eV, 17% of their mean size (0.68 eV without RPBE)", "signs": "agree"}, "mean_of_all_copies_eV": {"rev-vdW-DF2": 2.95, "r²SCAN+rVV10": 3.27, "optB88-vdW": 2.88, "RPBE": 3.66}, "in_rev-vdW-DF2": {"copies_by_their_bonds": {"C to 3 Co": 7, "C to 3 Co; N to 3 Co": 2, "C to 2 Co": 1}, "bonds_to_the_slab_Å": {"C–Co": "1.80 to 2.16", "N–Co": "1.98 to 2.27"}, "to_the_nearest_other_copy_Å": "2.46 to 2.70", "mean_bader_charge_e": -0.48, "work_function_eV": 8.27, "moment_of_the_cell_μB": {"clean": 106.89, "with_it": 102.72}, "largest_move_of_a_slab_atom_Å": 0.48, "the_last_copy_is_bonded": "C to 3 Co; N to 3 Co", "the_last_copy's_wavenumbers_cm-1": "271 316 374 404 425 1731", "structure_Å": "C -2.45 4.23 1.41; N -2.47 4.26 2.60; C 1.21 2.54 1.49; N 0.54 2.65 2.47; C 5.18 5.62 1.43; N 5.19 5.78 2.61; C 2.49 5.51 1.60; N 2.45 5.12 2.72; C 2.34 -0.21 1.61; N 2.52 -0.77 2.63; C 7.43 1.70 1.45; N 7.45 1.46 2.61; C 9.82 0.01 1.31; N 8.87 -0.64 1.71; C 3.73 2.70 1.49; N 4.46 2.69 2.43; C -0.26 5.65 1.45; N -0.18 5.83 2.62; C 1.12 7.94 1.35; N 0.12 8.61 1.52"}}], "denser_layers": "The search stopped once further copies bound over 3.5 eV more weakly than a lone one on PET-MAD. The last rows may lie past any real saturation.", "lower_structures": ["In rev-vdW-DF2, with 9 in the cell, a start in which one of the slab's atoms left its site ended 0.74 eV a cell lower, so that layer is at best metastable.", "In rev-vdW-DF2, with 10 in the cell, a start in which one of the slab's atoms left its site ended 2.29 eV a cell lower, so that layer is at best metastable."], "whether_the_methods_agree_on_further_copies": {"margin_eV": 0.05, "on_each_member's_sign": {"agree": 7, "disagree": 0}, "on_each_pair's_order": {"agree": 17, "disagree": 0, "too_close_to_tell": 4}}, "doubts": ["Some of these results are doubtful; see the notes after them."], "notes_on_the_results": {"doubts": ["The layer of 3 changes the cell's moment by -2.2 μB in rev-vdW-DF2, but by -0.2 in r²SCAN+rVV10, so their magnetic states may differ.", "The layer of 4 changes the cell's moment by -2.7 μB in rev-vdW-DF2, but by -0.3 in r²SCAN+rVV10, so their magnetic states may differ.", "The layer of 5 changes the cell's moment by -2.4 μB in rev-vdW-DF2, but by -0.2 in r²SCAN+rVV10, so their magnetic states may differ.", "The layer of 6 changes the cell's moment by -2.8 μB in rev-vdW-DF2, but by -0.2 in r²SCAN+rVV10, so their magnetic states may differ.", "The layer of 7 changes the cell's moment by -3.2 μB in rev-vdW-DF2, but by -0.3 in r²SCAN+rVV10, so their magnetic states may differ.", "The layer of 8 changes the cell's moment by -3.1 μB in rev-vdW-DF2, but by -0.2 in r²SCAN+rVV10, so their magnetic states may differ.", "The layer of 9 changes the cell's moment by -4.8 μB in rev-vdW-DF2, but by +0.1 in r²SCAN+rVV10, so their magnetic states may differ.", "The layer of 10 changes the cell's moment by -4.2 μB in rev-vdW-DF2, but by +0.5 in r²SCAN+rVV10, so their magnetic states may differ.", "With 5, 6 in the cell, atoms of the slab move by up to 1.0 Å, which the listed structures don't show. So those energies include a lifting of atoms or a rebuilding of the face, which wasn't searched for itself. They can lie several eV a cell above the lowest, so no further copy's energy is listed between such a row and the next."]}, "run_times": ["a search for a fragment's layers with the learned potential PET-MAD (84 atoms): 2,083 s on 16 vCPUs (AMD EPYC).", "anneals by molecular dynamics, and relaxations with a learned potential, and not DFT, 10 runs (66 to 84 atoms): 99 to 132 s each on one shared H100.", "relaxations with a learned potential, and not DFT, 10 runs (66 to 84 atoms): 1 to 4 s each on one shared H100.", "rev-vdW-DF2 relaxation of a slab in our DFT code, 40 runs (64 to 84 atoms): 82 to 688 s each on 16 vCPUs (AMD EPYC, Intel Xeon).", "rev-vdW-DF2 single point on a slab in our DFT code, with a search for lower electronic states, 12 runs (64 to 84 atoms): 138 to 470 s each on 16 vCPUs (AMD EPYC, Intel Xeon).", "r²SCAN+rVV10 single point on a slab in our DFT code, with a search for lower electronic states, 11 runs (64 to 84 atoms): 241 to 1,718 s each on 16 vCPUs (AMD EPYC, Intel Xeon).", "optB88-vdW single point on a slab in our DFT code, with a search for lower electronic states, 11 runs (64 to 84 atoms): 162 to 986 s each on 16 vCPUs (AMD EPYC, Intel Xeon).", "RPBE single point on a slab in our DFT code, with a search for lower electronic states, 11 runs (64 to 84 atoms): 124 to 522 s each on 16 vCPUs (AMD EPYC, Intel Xeon).", "rev-vdW-DF2 force constants of an adsorbate by finite differences in our DFT code, 10 runs (66 to 84 atoms): 206 to 867 s each on 16 vCPUs (AMD EPYC, Intel Xeon)."]}